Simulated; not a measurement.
{"formula": "C9H14Cl6N2O4", "space_group": "P2_1", "property": "spin–orbit splittings at the band edges", "method": {"name": "r²SCAN with spin–orbit coupling", "program": "dft", "known_error": "In our tests on 11 semiconductors with no atom heavier than tellurium, r²SCAN's split-off energies were typically 5% under the measured ones (in Carrier and Wei, arXiv:cond-mat/0403409), while its gaps are usually too narrow, and its spin splittings have had only one test against measurement (Sakano et al., arXiv:1205.3005)."}, "notes": ["The bands, and so the gap, were made self-consistent with spin–orbit coupling, with no atom moved.", "Coordinates of k are in the reciprocal axes of the conventional cell.", "The remaining notes are on the crystal's structure and ground state.", "In a crystal of molecules, the gap in r²SCAN+rVV10 was typically 35 to 45% narrower than by G₀W₀ in our tests."], "structure": {"cell": {"a": 6.284, "b": 18.909, "c": 6.79, "beta": 96.23}, "sites": [["C", "2a", 0.1306, 0, 0.153], ["C", "2a", 0.148, 0.5283, 0.3453], ["C", "2a", 0.1458, 0.65, 0.2216], ["C", "2a", 0.2475, 0.9302, 0.2377], ["C", "2a", 0.2563, 0.2232, 0.3173], ["C", "2a", 0.3504, 0.6353, 0.1301], ["C", "2a", 0.354, 0.5128, 0.2574], ["C", "2a", 0.364, 0.4357, 0.2026], ["C", "2a", 0.3622, 0.149, 0.3725], ["H", "2a", -0.0128, 0.6123, 0.4563], ["H", "2a", 0.0053, 0.6386, 0.117], ["H", "2a", 0.0083, 0.5155, 0.2413], ["H", "2a", 0.1412, 0.4982, 0.4808], ["H", "2a", 0.1408, 0.7052, 0.268], ["H", "2a", 0.2365, 0.4219, 0.087], ["H", "2a", 0.2559, 0.6162, 0.509], ["H", "2a", 0.2418, 0.5452, -0.0313], ["H", "2a", 0.3452, 0.4037, 0.3329], ["H", "2a", 0.3552, 0.6655, 0.9944], ["H", "2a", 0.4917, 0.6482, 0.2318], ["H", "2a", 0.4911, 0.5279, 0.3624], ["H", "2a", 0.5092, 0.5494, 0.02], ["H", "2a", 0.5172, 0.4222, 0.1519], ["O", "2a", 0.0531, 0.5087, 0.7991], ["O", "2a", 0.2285, 0.0359, 0.0387], ["O", "2a", 0.2621, 0.1099, 0.4774], ["O", "2a", 0.4572, 0.6403, 0.6824], ["N", "2a", 0.1327, 0.6041, 0.3977], ["N", "2a", 0.3654, 0.5591, 0.0788], ["Cl", "2a", 0.0285, 0.7193, 0.7174], ["Cl", "2a", 0.1631, 0.9017, 0.4654], ["Cl", "2a", 0.1759, 0.8627, 0.0546], ["Cl", "2a", 0.3371, 0.2778, 0.529], ["Cl", "2a", 0.3473, 0.2608, 0.1028], ["Cl", "2a", 0.4711, 0.4412, 0.7331]], "relaxed_in": "r²SCAN+rVV10", "starting_structure": "a measured one from the Crystallography Open Database"}, "values": {"r²SCAN_gap_without_the_coupling_eV": 4.33, "r²SCAN_gap_with_the_coupling_eV": 4.33, "valence_top_at": "near k = (0.5, 0.33, −0.5)", "conduction_bottom_at": "near k = (0.22, 0.06, −0.03)", "valence_spin_splitting_meV": 0, "conduction_spin_splitting_meV": 1}, "ground_state": {"method": "r²SCAN+rVV10", "program": "dft", "energy_above_hull_meV_per_atom": 232, "magnetic_order": "none"}, "notes_on_the_results": {"notes": ["Without the coupling, neither edge is a threefold level that lies clear of the other bands, so no split-off energy is given.", "Spins at the valence edge: the band's two branches lie within 1 meV of each other. At the zone-boundary point k = (0.5, 0.5, −0.5) the level is fourfold, or nearly, so no one linear coefficient describes it.", "Spins at the conduction edge: the band's two branches lie within 1 meV of each other. The edge is a valley away from the k-points at which time reversal makes them meet, so it has no linear coefficient.", "The remaining notes are on the crystal's structure and ground state.", "Its volume ends 8% smaller than in the measured structure from which it began. The calculation leaves out thermal and zero-point expansion."]}, "run_times": {"this_property": ["r²SCAN single point, 2 runs (70 atoms): 21 s (12 k-points) and 65 s (60 k-points) on 16 vCPUs (Intel Xeon).", "r²SCAN single point with band energies, 2 runs (70 atoms, 12 k-points): 65 s (bands at 42 k-points) and 71 s (bands at 43 k-points) on 16 vCPUs (Intel Xeon).", "r²SCAN+SOC single point with band energies (70 atoms, 12 k-points, with a search for the band edges over many further k-points): 7.1 min on 16 vCPUs (Intel Xeon).", "Together these used 2.9 vCPU-hours."]}}